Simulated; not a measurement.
{"formula": "Ba2CaNbO6", "space_group": "Fm-3m", "property": "magnetic ordering temperature, exchange couplings and magnons", "method": {"name": "r²SCAN linear response, with a classical Monte Carlo", "program": "The DFT code and UppASD 6.0.2"}, "notes": ["These values belong to the calculated collinear order, which may well not be the real one, and another order would have others.", "The spins are turned slightly, with all the electrons free to relax, and the energy is mapped on E = −Σ J e·e over pairs of unit vectors, so a positive J favours parallel spins.", "The Curie–Weiss temperature is much rougher than an ordering temperature, and can have the wrong sign where couplings compete.", "A coupling's neighbours are the number of such pairs that an atom of its first site has, on average.", "The remaining notes are on the crystal's structure and ground state.", "r²SCAN can give a metal moments that are too large, or that the real one lacks, and can choose the wrong order."], "caution": "Some of these results are doubtful; see the notes after them.", "structure": {"cell": {"a": 8.511}, "sites": [["Ba", "8c", 0.25, 0.25, 0.25], ["Ca", "4a", 0, 0, 0], ["Nb", "4b", 0.5, 0.5, 0.5], ["O", "24e", 0.267, 0, 0]], "relaxed_in": "r²SCAN", "starting_structure": "a calculated one from the Materials Project"}, "values": {"curie_temperature_K": 113, "mean_field_temperature_K": 161, "curie_weiss_temperature_K": 161, "model_keeps_the_order": true, "magnon_bandwidth_meV": 765, "spin_wave_stiffness_meV_Å2": 658, "exchange_stiffness_pJ_per_m": 1.7, "mean_spins_with_what_they_induce_μB": {"O": 0.17}, "chief_couplings": [{"pair": "O–O", "distance_Å": 2.8, "neighbours": 4, "J_meV": 5.31}, {"pair": "O–O", "distance_Å": 3.21, "neighbours": 4, "J_meV": 2.51}, {"pair": "O–O", "distance_Å": 3.97, "neighbours": 1, "J_meV": 5.54}, {"pair": "O–O", "distance_Å": 4.27, "neighbours": 4, "J_meV": 1.64}, {"pair": "O–O", "distance_Å": 5.22, "neighbours": 16, "J_meV": -0.84}, {"pair": "O–O", "distance_Å": 6.02, "neighbours": 8, "J_meV": 1.19}, {"pair": "O–O", "distance_Å": 6.02, "neighbours": 4, "J_meV": 0.28}]}, "ground_state": {"method": "r²SCAN", "program": "dft", "energy_above_hull_meV_per_atom": 90, "magnetic_order": "ferromagnetic"}, "notes_on_the_results": {"notes": ["No d or f shell in it has a moment of over 0.25 μB, so the model takes the atoms with the largest moments for its spins. Such moments needn't act as rigid spins, so its temperatures may be far off.", "An oxide or a halide without a gap is often a false metal, whose couplings can be far from the real crystal's.", "In this calculation it is a metal.", "All of one atom's couplings add up to: O +41.5 meV. The model fades them out between 12 and 24 Å, and each sum is of the faded ones, though the chief couplings are given whole.", "In the model this order is stable against every small turn, so no spiral, canting or other order lies lower.", "Moments this small change their size as they turn, which the model leaves out, so the temperatures may be wrong by a factor of two or more. Couplings that oppose this order cancel 33% of those that favour it. The Monte Carlo's figure is sensitive to errors in that share.", "The magnons are from linear spin-wave theory without anisotropy. The higher magnons would be broadened by the electrons' spin flips. The model holds these small moments at a fixed size, so its magnons may be far off.", "The response is on a k-mesh of 512 points, with a smearing of 0.1 eV.", "A metal's distant couplings converge slowly. In our test on 142 metals of up to 16 atoms, by the force theorem, a k-mesh 1.5 times as fine, with the couplings faded out by 36 Å, changed the mean-field temperature by a median 1%. It changed those stiffnesses and magnon speeds that we would give as values by a median 3%, and one in ten by over 14%, and it reversed the order's stability against small turns in 9 of the metals.", "The remaining notes are on the crystal's structure and ground state.", "The crystal's carriers and moments are those of holes in its anions' p bands. A functional without exact exchange spreads such holes too far, and so can a hybrid on the same symmetric structure. A real crystal would probably trap them, on single anions or in bonds between two, and not be a magnetic metal."]}, "run_times": {"this_property": ["r²SCAN single point (10 atoms, 5×5×5 k-mesh, spin-polarised, light settings): 8 s on 4 vCPUs (Intel Xeon).", "r²SCAN single point with exchange couplings (10 atoms, 8×8×8 k-mesh, spin-polarised): 3.6 min on 4 vCPUs (Intel Xeon).", "UppASD, classical Heisenberg Monte Carlo temperature scan with the model's ground state and spin waves (6 spins and 6,726 couplings per cell, supercells of some thousands of spins): 4.8 min on 4 vCPUs (Intel Xeon).", "Together these used 34 vCPU-minutes."]}}